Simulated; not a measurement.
{"material": "amorphous Sr₀.₉Ga₀.₁O₁.₀₅ on GaN", "family": "amorphous insulators on GaN and silicon carbide", "design": {"channel": "GaN", "host": "Sr", "guest": "Ga", "share": 0.1, "nitrogen": 0}, "what": "one periodic stack of amorphous Sr₀.₉Ga₀.₁O₁.₀₅ and GaN(0001), with two interfaces", "formula": "Ga126Sr49H18N120O67", "method": "Quenched from the melt with the learned potential PET-MAD, and partly relaxed in r²SCAN with the channel's inner planes held. The barriers use this stack's line-up, HSE06 edges for the channel, and dielectric-dependent PBE0 edges for the vibrating glass. The channel is two mirrored halves, whose backs are capped with hydrogen and face each other across a gap.", "check_against_measurements": {"summary": "Barriers for holes were compared with 18 photoemission values from three groups, mostly of simple oxides on GaN. A change of insulator within one group's values was 0.63 eV off, against 1.03 eV for predicting no change, but among the metal oxides alone it was hardly better than predicting no change. Barriers for electrons failed the same check (1.6 eV off, no better than no change), and oxynitrides, the interface's own dipole and the other properties are unchecked.", "properties": {"barrier for holes": {"bar": "missed, with an error in a change of 0.63 eV, where 0.5 was allowed and predicting no change gives 1.03", "least_change_taken_as_resolved": "0.65 eV"}}, "failed": {"barrier for electrons": "an error in a change of 1.63 eV, against a bar of 0.50 and 1.60 for predicting no change"}}, "known_limit": "Against 12 measured cases on GaN and SiC, ten of this method's conduction edges were within about 0.8 eV, as often high as low. MgO's was about 3 eV too low, and that of an oxide of Al and Ti 1.5 eV too high. So a change in the barrier for electrons between insulators was no better than predicting none.", "caveats": ["By our own rule, a cell is partly crystallised if its cations' strongest Bragg peak is over half a perfect crystal's. Glassy ones have 0.15 to 0.4 of it, and some lie between.", "The hybrid's gaps of these glasses can miss those of real films by about 2 eV either way. Silica's is 9.9 eV against a measured 8.9 (Afanas'ev and Stesmans, 2000), and MgO's barriers on GaN are 2.3 eV for holes and 0.1 for electrons, against a measured 1.2 and 2.8 (Supardan and colleagues, 2019)."], "quench_ps": 13.8, "partly_crystallised": false, "strongest_bragg_peak_of_the_cations": 0.2, "barriers_ev": {"electrons": 1.248, "holes": 0.126}, "r2scan_gap_at_one_k_point_ev": 1.333, "largest_force_left_ev_angstrom": 0.148, "structure_from_learned_potential": {"lattice_angstrom": [[9.567, 5.524, 0.0], [-9.567, 5.524, 0.0], [0.0, 0.0, 53.64]], "sites_fractional": [["Ga", 0.0117, 0.5214, 0.5248], ["Ga", 0.1688, 0.841, 0.5232], ["Ga", 0.9932, 0.9895, 0.5288], ["Ga", 0.1642, 0.3328, 0.5288], ["Ga", 0.3423, 0.6639, 0.5231], ["Ga", 0.3389, 0.1679, 0.5177], ["Ga", 0.4867, 0.4835, 0.5264], ["Ga", 0.6625, 0.8308, 0.5118], ["Ga", 0.5105, 0.9979, 0.5241], ["Ga", 0.6782, 0.3349, 0.5249], ["Ga", 0.8223, 0.6613, 0.5234], ["Ga", 0.8356, 0.1698, 0.517], ["N", 0.1804, 0.6781, 0.5109], ["N", 0.3444, 0.0031, 0.5108], ["N", 0.1635, 0.1616, 0.5145], ["N", 0.3263, 0.4886, 0.5117], ["N", 0.4979, 0.8333, 0.5083], ["N", 0.5096, 0.3329, 0.5109], ["N", 0.6533, 0.6572, 0.5105], ["N", 0.836, 0.0005, 0.5113], ["N", 0.6684, 0.1666, 0.5103], ["N", 0.8374, 0.5032, 0.5112], ["N", 0.993, 0.8305, 0.5119], ["N", 0.0027, 0.3401, 0.513], ["Ga", 0.1685, 0.6683, 0.475], ["Ga", 0.3344, 0.9987, 0.4743], ["Ga", 0.1644, 0.1666, 0.4758], ["Ga", 0.3327, 0.4981, 0.4757], ["Ga", 0.4955, 0.833, 0.4728], ["Ga", 0.5031, 0.3351, 0.4745], ["Ga", 0.665, 0.6608, 0.4738], ["Ga", 0.8373, 0.002, 0.4733], ["Ga", 0.6647, 0.1669, 0.4741], ["Ga", 0.8344, 0.5001, 0.4752], ["Ga", 0.999, 0.833, 0.4756], ["Ga", 0.0039, 0.338, 0.4752], ["N", 0.0, 0.5, 0.4627], ["N", 0.1667, 0.8333, 0.4627], ["N", 0.0, 0.0, 0.4627], ["N", 0.1667, 0.3333, 0.4627], ["N", 0.3333, 0.6667, 0.4627], ["N", 0.3333, 0.1667, 0.4627], ["N", 0.5, 0.5, 0.4627], ["N", 0.6667, 0.8333, 0.4627], ["N", 0.5, 0.0, 0.4627], ["N", 0.6667, 0.3333, 0.4627], ["N", 0.8333, 0.6667, 0.4627], ["N", 0.8333, 0.1667, 0.4627], ["Ga", 0.0, 0.5, 0.4262], ["Ga", 0.1667, 0.8333, 0.4262], ["Ga", 0.0, 0.0, 0.4262], ["Ga", 0.1667, 0.3333, 0.4262], ["Ga", 0.3333, 0.6667, 0.4262], ["Ga", 0.3333, 0.1667, 0.4262], ["Ga", 0.5, 0.5, 0.4262], ["Ga", 0.6667, 0.8333, 0.4262], ["Ga", 0.5, 0.0, 0.4262], ["Ga", 0.6667, 0.3333, 0.4262], ["Ga", 0.8333, 0.6667, 0.4262], ["Ga", 0.8333, 0.1667, 0.4262], ["N", 0.1667, 0.6667, 0.4143], ["N", 0.3333, 1.0, 0.4143], ["N", 0.1667, 0.1667, 0.4143], ["N", 0.3333, 0.5, 0.4143], ["N", 0.5, 0.8333, 0.4143], ["N", 0.5, 0.3333, 0.4143], ["N", 0.6667, 0.6667, 0.4143], ["N", 0.8333, 1.0, 0.4143], ["N", 0.6667, 0.1667, 0.4143], ["N", 0.8333, 0.5, 0.4143], ["N", 0.0, 0.8333, 0.4143], ["N", 1.0, 0.3333, 0.4143], ["Ga", 0.1667, 0.6667, 0.3778], ["Ga", 0.3333, 1.0, 0.3778], ["Ga", 0.1667, 0.1667, 0.3778], ["Ga", 0.3333, 0.5, 0.3778], ["Ga", 0.5, 0.8333, 0.3778], ["Ga", 0.5, 0.3333, 0.3778], ["Ga", 0.6667, 0.6667, 0.3778], ["Ga", 0.8333, 1.0, 0.3778], ["Ga", 0.6667, 0.1667, 0.3778], ["Ga", 0.8333, 0.5, 0.3778], ["Ga", 0.0, 0.8333, 0.3778], ["Ga", 1.0, 0.3333, 0.3778], ["N", 0.0, 0.5, 0.3659], ["N", 0.1667, 0.8333, 0.3659], ["N", 0.0, 0.0, 0.3659], ["N", 0.1667, 0.3333, 0.3659], ["N", 0.3333, 0.6667, 0.3659], ["N", 0.3333, 0.1667, 0.3659], ["N", 0.5, 0.5, 0.3659], ["N", 0.6667, 0.8333, 0.3659], ["N", 0.5, 0.0, 0.3659], ["N", 0.6667, 0.3333, 0.3659], ["N", 0.8333, 0.6667, 0.3659], ["N", 0.8333, 0.1667, 0.3659], ["Ga", 0.0, 0.5, 0.3294], ["Ga", 0.1667, 0.8333, 0.3294], ["Ga", 0.0, 0.0, 0.3294], ["Ga", 0.1667, 0.3333, 0.3294], ["Ga", 0.3333, 0.6667, 0.3294], ["Ga", 0.3333, 0.1667, 0.3294], ["Ga", 0.5, 0.5, 0.3294], ["Ga", 0.6667, 0.8333, 0.3294], ["Ga", 0.5, 0.0, 0.3294], ["Ga", 0.6667, 0.3333, 0.3294], ["Ga", 0.8333, 0.6667, 0.3294], ["Ga", 0.8333, 0.1667, 0.3294], ["N", 0.1667, 0.6667, 0.3175], ["N", 0.3333, 1.0, 0.3175], ["N", 0.1667, 0.1667, 0.3175], ["N", 0.3333, 0.5, 0.3175], ["N", 0.5, 0.8333, 0.3175], ["N", 0.5, 0.3333, 0.3175], ["N", 0.6667, 0.6667, 0.3175], ["N", 0.8333, 1.0, 0.3175], ["N", 0.6667, 0.1667, 0.3175], ["N", 0.8333, 0.5, 0.3175], ["N", 0.0, 0.8333, 0.3175], ["N", 1.0, 0.3333, 0.3175], ["H", 0.3333, 1.0, 0.2984], ["H", 0.1667, 0.1667, 0.2984], ["H", 0.3333, 0.5, 0.2984], ["H", 0.5, 0.8333, 0.2984], ["H", 0.6667, 0.6667, 0.2984], ["H", 0.6667, 0.1667, 0.2984], ["H", 0.8333, 0.5, 0.2984], ["H", 0.0, 0.8333, 0.2984], ["H", 1.0, 0.3333, 0.2984], ["Ga", 0.0021, 0.5068, 0.9982], ["Ga", 0.178, 0.8401, 0.9976], ["Ga", 0.9982, 0.997, 0.9993], ["Ga", 0.16, 0.3255, 0.9969], ["Ga", 0.3268, 0.6614, 0.0095], ["Ga", 0.3417, 0.1739, 0.9976], ["Ga", 0.5005, 0.5101, 0.9969], ["Ga", 0.6599, 0.8445, 0.0005], ["Ga", 0.5163, 0.9933, 0.0007], ["Ga", 0.6679, 0.3287, 0.9984], ["Ga", 0.8315, 0.6689, 0.9964], ["Ga", 0.8333, 0.1637, 0.0084], ["N", 0.1637, 0.6692, 0.0128], ["N", 0.348, 0.0061, 0.0102], ["N", 0.1686, 0.1655, 0.0108], ["N", 0.3263, 0.4925, 0.0116], ["N", 0.4924, 0.8248, 0.0156], ["N", 0.5059, 0.343, 0.0104], ["N", 0.6679, 0.6771, 0.0103], ["N", 0.833, 0.9975, 0.0138], ["N", 0.6673, 0.1657, 0.0137], ["N", 0.8325, 0.5009, 0.0105], ["N", 0.0045, 0.8318, 0.0103], ["N", 0.9997, 0.3356, 0.0114], ["Ga", 0.1633, 0.6676, 0.0493], ["Ga", 0.3348, 0.0011, 0.0472], ["Ga", 0.1673, 0.1662, 0.0473], ["Ga", 0.3333, 0.4956, 0.0487], ["Ga", 0.5012, 0.8344, 0.0509], ["Ga", 0.5007, 0.3346, 0.0471], ["Ga", 0.6673, 0.6675, 0.0471], ["Ga", 0.8339, 0.9974, 0.0499], ["Ga", 0.6647, 0.1674, 0.0498], ["Ga", 0.8327, 0.5004, 0.0471], ["Ga", 0.0001, 0.8322, 0.0471], ["Ga", 0.0031, 0.3366, 0.0486], ["N", 0.0, 0.5, 0.0604], ["N", 0.1667, 0.8333, 0.0604], ["N", 0.0, 0.0, 0.0604], ["N", 0.1667, 0.3333, 0.0604], ["N", 0.3333, 0.6667, 0.0604], ["N", 0.3333, 0.1667, 0.0604], ["N", 0.5, 0.5, 0.0604], ["N", 0.6667, 0.8333, 0.0604], ["N", 0.5, 0.0, 0.0604], ["N", 0.6667, 0.3333, 0.0604], ["N", 0.8333, 0.6667, 0.0604], ["N", 0.8333, 0.1667, 0.0604], ["Ga", 0.0, 0.5, 0.0968], ["Ga", 0.1667, 0.8333, 0.0968], ["Ga", 0.0, 0.0, 0.0968], ["Ga", 0.1667, 0.3333, 0.0968], ["Ga", 0.3333, 0.6667, 0.0968], ["Ga", 0.3333, 0.1667, 0.0968], ["Ga", 0.5, 0.5, 0.0968], ["Ga", 0.6667, 0.8333, 0.0968], ["Ga", 0.5, 0.0, 0.0968], ["Ga", 0.6667, 0.3333, 0.0968], ["Ga", 0.8333, 0.6667, 0.0968], ["Ga", 0.8333, 0.1667, 0.0968], ["N", 0.1667, 0.6667, 0.1088], ["N", 0.3333, 1.0, 0.1088], ["N", 0.1667, 0.1667, 0.1088], ["N", 0.3333, 0.5, 0.1088], ["N", 0.5, 0.8333, 0.1088], ["N", 0.5, 0.3333, 0.1088], ["N", 0.6667, 0.6667, 0.1088], ["N", 0.8333, 1.0, 0.1088], ["N", 0.6667, 0.1667, 0.1088], ["N", 0.8333, 0.5, 0.1088], ["N", 0.0, 0.8333, 0.1088], ["N", 1.0, 0.3333, 0.1088], ["Ga", 0.1667, 0.6667, 0.1453], ["Ga", 0.3333, 1.0, 0.1453], ["Ga", 0.1667, 0.1667, 0.1453], ["Ga", 0.3333, 0.5, 0.1453], ["Ga", 0.5, 0.8333, 0.1453], ["Ga", 0.5, 0.3333, 0.1453], ["Ga", 0.6667, 0.6667, 0.1453], ["Ga", 0.8333, 1.0, 0.1453], ["Ga", 0.6667, 0.1667, 0.1453], ["Ga", 0.8333, 0.5, 0.1453], ["Ga", 0.0, 0.8333, 0.1453], ["Ga", 1.0, 0.3333, 0.1453], ["N", 0.0, 0.5, 0.1572], ["N", 0.1667, 0.8333, 0.1572], ["N", 0.0, 0.0, 0.1572], ["N", 0.1667, 0.3333, 0.1572], ["N", 0.3333, 0.6667, 0.1572], ["N", 0.3333, 0.1667, 0.1572], ["N", 0.5, 0.5, 0.1572], ["N", 0.6667, 0.8333, 0.1572], ["N", 0.5, 0.0, 0.1572], ["N", 0.6667, 0.3333, 0.1572], ["N", 0.8333, 0.6667, 0.1572], ["N", 0.8333, 0.1667, 0.1572], ["Ga", 0.0, 0.5, 0.1937], ["Ga", 0.1667, 0.8333, 0.1937], ["Ga", 0.0, 0.0, 0.1937], ["Ga", 0.1667, 0.3333, 0.1937], ["Ga", 0.3333, 0.6667, 0.1937], ["Ga", 0.3333, 0.1667, 0.1937], ["Ga", 0.5, 0.5, 0.1937], ["Ga", 0.6667, 0.8333, 0.1937], ["Ga", 0.5, 0.0, 0.1937], ["Ga", 0.6667, 0.3333, 0.1937], ["Ga", 0.8333, 0.6667, 0.1937], ["Ga", 0.8333, 0.1667, 0.1937], ["N", 0.1667, 0.6667, 0.2056], ["N", 0.3333, 1.0, 0.2056], ["N", 0.1667, 0.1667, 0.2056], ["N", 0.3333, 0.5, 0.2056], ["N", 0.5, 0.8333, 0.2056], ["N", 0.5, 0.3333, 0.2056], ["N", 0.6667, 0.6667, 0.2056], ["N", 0.8333, 1.0, 0.2056], ["N", 0.6667, 0.1667, 0.2056], ["N", 0.8333, 0.5, 0.2056], ["N", 0.0, 0.8333, 0.2056], ["N", 1.0, 0.3333, 0.2056], ["H", 0.3333, 1.0, 0.2246], ["H", 0.1667, 0.1667, 0.2246], ["H", 0.3333, 0.5, 0.2246], ["H", 0.5, 0.8333, 0.2246], ["H", 0.6667, 0.6667, 0.2246], ["H", 0.6667, 0.1667, 0.2246], ["H", 0.8333, 0.5, 0.2246], ["H", 0.0, 0.8333, 0.2246], ["H", 1.0, 0.3333, 0.2246], ["O", 0.6433, 0.1475, 0.742], ["Sr", 0.7501, 0.1325, 0.7825], ["Sr", 0.4515, 0.7482, 0.8769], ["Sr", 0.4626, 0.5023, 0.7054], ["O", 0.1366, 0.3243, 0.9632], ["O", 0.236, 0.7067, 0.7121], ["O", 0.8251, 0.464, 0.9112], ["O", 0.2085, 0.415, 0.7875], ["Sr", 0.6412, 0.4598, 0.5846], ["Sr", 0.05, 0.3928, 0.8244], ["Sr", 0.8439, 0.8684, 0.749], ["O", 0.5859, 0.3971, 0.7262], ["Sr", 0.698, 0.3975, 0.825], ["O", 0.4006, 0.2539, 0.6742], ["Sr", 0.6665, 0.7991, 0.5675], ["Sr", 0.1226, 0.8057, 0.8441], ["O", 0.0372, 0.5226, 0.9649], ["O", 0.135, 0.3253, 0.5623], ["Sr", 0.8009, 0.6501, 0.7063], ["O", 0.7696, 0.6421, 0.8433], ["Sr", 0.2873, 0.5657, 0.9498], ["O", 0.5528, 0.9766, 0.5559], ["Sr", 0.5785, 0.2201, 0.6984], ["O", 0.376, 0.9298, 0.8476], ["O", 0.2177, 0.8438, 0.9645], ["O", 0.4414, 0.4002, 0.5574], ["Sr", 0.3428, 0.5095, 0.5861], ["O", 0.8084, 0.2296, 0.6923], ["O", 0.3169, 0.7834, 0.768], ["O", 0.1573, 0.1598, 0.6274], ["O", 0.6756, 0.9748, 0.8639], ["O", 0.952, 0.9052, 0.9109], ["O", 0.2886, 0.6386, 0.9099], ["Sr", 0.6024, 0.141, 0.5881], ["O", 0.6069, 0.6619, 0.6023], ["Sr", 0.0618, 0.4573, 0.6968], ["O", 0.2805, 0.0621, 0.9093], ["Sr", 0.1975, 0.1263, 0.7075], ["Sr", 0.9789, 0.7379, 0.5783], ["O", 0.4724, 0.3887, 0.844], ["Sr", 0.6228, 0.4451, 0.9443], ["O", 0.7134, 0.3241, 0.5577], ["Sr", 0.0685, 0.1895, 0.7664], ["O", 0.9506, 0.9762, 0.5623], ["Sr", 0.2256, 0.3652, 0.6536], ["O", 0.3183, 0.6813, 0.6124], ["Ga", 0.8207, 0.2146, 0.7265], ["O", 0.9149, 0.6886, 0.7461], ["Ga", 0.3201, 0.864, 0.6897], ["O", 0.9724, 0.3044, 0.8669], ["O", 0.7897, 0.8874, 0.6486], ["O", 0.7208, 0.483, 0.6695], ["Ga", 0.5784, 0.5756, 0.8519], ["O", 0.8738, 0.0029, 0.7891], ["O", 0.0721, 0.7547, 0.8878], ["Ga", 0.5711, 0.0315, 0.8441], ["Ga", 0.1132, 0.9368, 0.894], ["Sr", 0.9457, 0.3786, 0.5807], ["O", 0.9641, 0.9092, 0.7007], ["Sr", 0.1784, 0.5484, 0.7553], ["Sr", 0.1472, 0.1384, 0.9413], ["Sr", 0.884, 0.289, 0.9499], ["O", 0.61, 0.2063, 0.8542], ["O", 0.0643, 0.4568, 0.6531], ["O", 0.8132, 0.6523, 0.9625], ["O", 0.5866, 0.634, 0.8843], ["O", 0.9586, 0.9947, 0.9669], ["Sr", 0.773, 0.897, 0.94], ["Sr", 0.8156, 0.6565, 0.8885], ["Sr", 0.1207, 0.6714, 0.633], ["O", 0.1833, 0.9076, 0.5546], ["O", 0.835, 0.117, 0.9188], ["Sr", 0.764, 0.9626, 0.6903], ["O", 0.1711, 0.6207, 0.8413], ["Sr", 0.7459, 0.8752, 0.8252], ["O", 0.5139, 0.6657, 0.8296], ["Sr", 0.407, 0.0298, 0.9444], ["O", 0.8677, 0.0842, 0.7353], ["Sr", 0.3439, 0.0939, 0.6366], ["O", 0.6176, 0.9472, 0.9747], ["O", 0.3536, 0.0075, 0.7137], ["O", 0.1994, 0.0917, 0.7514], ["O", 0.9994, 0.8307, 0.6191], ["O", 0.668, 0.2819, 0.9655], ["O", 0.4114, 0.6755, 0.5544], ["Sr", 0.4255, 0.4486, 0.803], ["Sr", 0.4528, 0.1989, 0.755], ["Sr", 0.784, 0.4537, 0.7607], ["O", 0.7689, 0.6527, 0.5557], ["Sr", 0.4911, 0.871, 0.7317], ["O", 0.4883, 0.5415, 0.9639], ["Sr", 0.818, 0.3418, 0.6427], ["O", 0.1128, 0.0134, 0.8628], ["O", 0.5008, 0.8971, 0.6827], ["Sr", 0.3717, 0.7642, 0.8116], ["Sr", 0.2104, 0.1093, 0.5787], ["O", 0.2128, 0.3602, 0.7013], ["O", 0.6353, 0.7479, 0.7209], ["Sr", 0.9143, 0.0376, 0.6121], ["O", 0.5608, 0.3218, 0.6261], ["Ga", 0.5408, 0.3991, 0.6555], ["Sr", 0.0892, 0.5408, 0.8848], ["Sr", 0.163, 0.8482, 0.743], ["Sr", 0.7691, 0.6613, 0.6327], ["O", 0.3633, 0.0333, 0.5965], ["Sr", 0.0155, 0.6896, 0.9396], ["O", 0.5683, 0.3641, 0.7872], ["O", 0.219, 0.8715, 0.6633], ["Sr", 0.9246, 0.0752, 0.8801], ["O", 0.3505, 0.1825, 0.9637], ["O", 0.4854, 0.5341, 0.657], ["O", 0.9497, 0.3853, 0.7399], ["O", 0.6, 0.9805, 0.8129], ["O", 0.8831, 0.5219, 0.609], ["O", 0.8607, 0.3661, 0.7994], ["Sr", 0.5194, 0.7558, 0.6405], ["Sr", 0.321, 0.8174, 0.5761], ["Sr", 0.3758, 0.1627, 0.8646], ["Sr", 0.0375, 0.9416, 0.6574], ["Sr", 0.7629, 0.2415, 0.8885], ["O", 0.8081, 0.1776, 0.6094], ["O", 0.0529, 0.5857, 0.5567]]}, "structure_after_r2scan": {"lattice_angstrom": [[9.567, 5.524, 0.0], [-9.567, 5.524, 0.0], [0.0, 0.0, 53.64]], "sites_fractional": [["Ga", 0.0095, 0.5199, 0.5253], ["Ga", 0.1659, 0.8404, 0.5235], ["Ga", 0.9915, 0.9886, 0.5285], ["Ga", 0.1626, 0.332, 0.5288], ["Ga", 0.3404, 0.6631, 0.5234], ["Ga", 0.3378, 0.1682, 0.5188], ["Ga", 0.4853, 0.4823, 0.5262], ["Ga", 0.6622, 0.8311, 0.5123], ["Ga", 0.5086, 0.9977, 0.5245], ["Ga", 0.6766, 0.3341, 0.5253], ["Ga", 0.8206, 0.6604, 0.5237], ["Ga", 0.8346, 0.1698, 0.5177], ["N", 0.1784, 0.6775, 0.5113], ["N", 0.3423, 0.0028, 0.5111], ["N", 0.1623, 0.1612, 0.5143], ["N", 0.3255, 0.4889, 0.5117], ["N", 0.4972, 0.833, 0.5087], ["N", 0.5084, 0.3322, 0.5109], ["N", 0.6524, 0.6573, 0.5105], ["N", 0.8351, 0.0008, 0.511], ["N", 0.6672, 0.1658, 0.5105], ["N", 0.8358, 0.5024, 0.5114], ["N", 0.9907, 0.8291, 0.5117], ["N", 0.0016, 0.34, 0.5129], ["Ga", 0.1684, 0.6683, 0.4754], ["Ga", 0.3344, 0.9992, 0.4747], ["Ga", 0.1646, 0.1666, 0.4761], ["Ga", 0.3324, 0.498, 0.4758], ["Ga", 0.4955, 0.8331, 0.4732], ["Ga", 0.5028, 0.3347, 0.4748], ["Ga", 0.6648, 0.661, 0.474], ["Ga", 0.8373, 0.0024, 0.4736], ["Ga", 0.6647, 0.1669, 0.4744], ["Ga", 0.8342, 0.5, 0.4755], ["Ga", 0.9986, 0.8327, 0.4757], ["Ga", 0.0036, 0.3378, 0.4755], ["N", 0.0, 0.5, 0.4627], ["N", 0.1667, 0.8333, 0.4627], ["N", 0.0, 0.0, 0.4627], ["N", 0.1667, 0.3333, 0.4627], ["N", 0.3333, 0.6667, 0.4627], ["N", 0.3333, 0.1667, 0.4627], ["N", 0.5, 0.5, 0.4627], ["N", 0.6667, 0.8333, 0.4627], ["N", 0.5, 0.0, 0.4627], ["N", 0.6667, 0.3333, 0.4627], ["N", 0.8333, 0.6667, 0.4627], ["N", 0.8333, 0.1667, 0.4627], ["Ga", 0.0, 0.5, 0.4262], ["Ga", 0.1667, 0.8333, 0.4262], ["Ga", 0.0, 0.0, 0.4262], ["Ga", 0.1667, 0.3333, 0.4262], ["Ga", 0.3333, 0.6667, 0.4262], ["Ga", 0.3333, 0.1667, 0.4262], ["Ga", 0.5, 0.5, 0.4262], ["Ga", 0.6667, 0.8333, 0.4262], ["Ga", 0.5, 0.0, 0.4262], ["Ga", 0.6667, 0.3333, 0.4262], ["Ga", 0.8333, 0.6667, 0.4262], ["Ga", 0.8333, 0.1667, 0.4262], ["N", 0.1667, 0.6667, 0.4143], ["N", 0.3333, 1.0, 0.4143], ["N", 0.1667, 0.1667, 0.4143], ["N", 0.3333, 0.5, 0.4143], ["N", 0.5, 0.8333, 0.4143], ["N", 0.5, 0.3333, 0.4143], ["N", 0.6667, 0.6667, 0.4143], ["N", 0.8333, 1.0, 0.4143], ["N", 0.6667, 0.1667, 0.4143], ["N", 0.8333, 0.5, 0.4143], ["N", 0.0, 0.8333, 0.4143], ["N", 1.0, 0.3333, 0.4143], ["Ga", 0.1667, 0.6667, 0.3778], ["Ga", 0.3333, 1.0, 0.3778], ["Ga", 0.1667, 0.1667, 0.3778], ["Ga", 0.3333, 0.5, 0.3778], ["Ga", 0.5, 0.8333, 0.3778], ["Ga", 0.5, 0.3333, 0.3778], ["Ga", 0.6667, 0.6667, 0.3778], ["Ga", 0.8333, 1.0, 0.3778], ["Ga", 0.6667, 0.1667, 0.3778], ["Ga", 0.8333, 0.5, 0.3778], ["Ga", 0.0, 0.8333, 0.3778], ["Ga", 1.0, 0.3333, 0.3778], ["N", 0.0, 0.5, 0.3659], ["N", 0.1667, 0.8333, 0.3659], ["N", 0.0, 0.0, 0.3659], ["N", 0.1667, 0.3333, 0.3659], ["N", 0.3333, 0.6667, 0.3659], ["N", 0.3333, 0.1667, 0.3659], ["N", 0.5, 0.5, 0.3659], ["N", 0.6667, 0.8333, 0.3659], ["N", 0.5, 0.0, 0.3659], ["N", 0.6667, 0.3333, 0.3659], ["N", 0.8333, 0.6667, 0.3659], ["N", 0.8333, 0.1667, 0.3659], ["Ga", 0.0, 0.5, 0.3294], ["Ga", 0.1667, 0.8333, 0.3294], ["Ga", 0.0, 0.0, 0.3294], ["Ga", 0.1667, 0.3333, 0.3294], ["Ga", 0.3333, 0.6667, 0.3294], ["Ga", 0.3333, 0.1667, 0.3294], ["Ga", 0.5, 0.5, 0.3294], ["Ga", 0.6667, 0.8333, 0.3294], ["Ga", 0.5, 0.0, 0.3294], ["Ga", 0.6667, 0.3333, 0.3294], ["Ga", 0.8333, 0.6667, 0.3294], ["Ga", 0.8333, 0.1667, 0.3294], ["N", 0.1667, 0.6667, 0.3175], ["N", 0.3333, 1.0, 0.3175], ["N", 0.1667, 0.1667, 0.3175], ["N", 0.3333, 0.5, 0.3175], ["N", 0.5, 0.8333, 0.3175], ["N", 0.5, 0.3333, 0.3175], ["N", 0.6667, 0.6667, 0.3175], ["N", 0.8333, 1.0, 0.3175], ["N", 0.6667, 0.1667, 0.3175], ["N", 0.8333, 0.5, 0.3175], ["N", 0.0, 0.8333, 0.3175], ["N", 1.0, 0.3333, 0.3175], ["H", 0.3333, 1.0, 0.2984], ["H", 0.1667, 0.1667, 0.2984], ["H", 0.3333, 0.5, 0.2984], ["H", 0.5, 0.8333, 0.2984], ["H", 0.6667, 0.6667, 0.2984], ["H", 0.6667, 0.1667, 0.2984], ["H", 0.8333, 0.5, 0.2984], ["H", 0.0, 0.8333, 0.2984], ["H", 1.0, 0.3333, 0.2984], ["Ga", 0.0015, 0.5068, 0.9984], ["Ga", 0.1793, 0.8402, 0.9976], ["Ga", 0.9996, 0.997, 0.9992], ["Ga", 0.1596, 0.3267, 0.997], ["Ga", 0.3273, 0.6621, 0.0095], ["Ga", 0.3399, 0.175, 0.9976], ["Ga", 0.4994, 0.5116, 0.9973], ["Ga", 0.6601, 0.8442, 0.0007], ["Ga", 0.5162, 0.9941, 0.0005], ["Ga", 0.6661, 0.3291, 0.9984], ["Ga", 0.831, 0.6683, 0.9967], ["Ga", 0.8331, 0.1637, 0.0068], ["N", 0.1643, 0.6697, 0.0129], ["N", 0.3481, 0.0075, 0.0101], ["N", 0.1679, 0.1663, 0.011], ["N", 0.3261, 0.4932, 0.0119], ["N", 0.4929, 0.826, 0.0155], ["N", 0.5049, 0.3438, 0.0104], ["N", 0.6681, 0.6773, 0.0106], ["N", 0.8341, 0.9984, 0.0135], ["N", 0.6677, 0.1663, 0.0133], ["N", 0.8316, 0.5003, 0.0107], ["N", 0.0053, 0.8314, 0.0103], ["N", 0.999, 0.3357, 0.0114], ["Ga", 0.1631, 0.6676, 0.0492], ["Ga", 0.3351, 0.0015, 0.0471], ["Ga", 0.1671, 0.1664, 0.0473], ["Ga", 0.3329, 0.4955, 0.0488], ["Ga", 0.5012, 0.8346, 0.0508], ["Ga", 0.5006, 0.3347, 0.047], ["Ga", 0.6675, 0.6677, 0.0472], ["Ga", 0.8342, 0.9982, 0.0495], ["Ga", 0.6653, 0.1675, 0.0494], ["Ga", 0.8324, 0.5003, 0.0471], ["Ga", 0.0002, 0.8321, 0.047], ["Ga", 0.0023, 0.336, 0.0484], ["N", 0.0, 0.5, 0.0604], ["N", 0.1667, 0.8333, 0.0604], ["N", 0.0, 0.0, 0.0604], ["N", 0.1667, 0.3333, 0.0604], ["N", 0.3333, 0.6667, 0.0604], ["N", 0.3333, 0.1667, 0.0604], ["N", 0.5, 0.5, 0.0604], ["N", 0.6667, 0.8333, 0.0604], ["N", 0.5, 0.0, 0.0604], ["N", 0.6667, 0.3333, 0.0604], ["N", 0.8333, 0.6667, 0.0604], ["N", 0.8333, 0.1667, 0.0604], ["Ga", 0.0, 0.5, 0.0968], ["Ga", 0.1667, 0.8333, 0.0968], ["Ga", 0.0, 0.0, 0.0968], ["Ga", 0.1667, 0.3333, 0.0968], ["Ga", 0.3333, 0.6667, 0.0968], ["Ga", 0.3333, 0.1667, 0.0968], ["Ga", 0.5, 0.5, 0.0968], ["Ga", 0.6667, 0.8333, 0.0968], ["Ga", 0.5, 0.0, 0.0968], ["Ga", 0.6667, 0.3333, 0.0968], ["Ga", 0.8333, 0.6667, 0.0968], ["Ga", 0.8333, 0.1667, 0.0968], ["N", 0.1667, 0.6667, 0.1088], ["N", 0.3333, 1.0, 0.1088], ["N", 0.1667, 0.1667, 0.1088], ["N", 0.3333, 0.5, 0.1088], ["N", 0.5, 0.8333, 0.1088], ["N", 0.5, 0.3333, 0.1088], ["N", 0.6667, 0.6667, 0.1088], ["N", 0.8333, 1.0, 0.1088], ["N", 0.6667, 0.1667, 0.1088], ["N", 0.8333, 0.5, 0.1088], ["N", 0.0, 0.8333, 0.1088], ["N", 1.0, 0.3333, 0.1088], ["Ga", 0.1667, 0.6667, 0.1453], ["Ga", 0.3333, 1.0, 0.1453], ["Ga", 0.1667, 0.1667, 0.1453], ["Ga", 0.3333, 0.5, 0.1453], ["Ga", 0.5, 0.8333, 0.1453], ["Ga", 0.5, 0.3333, 0.1453], ["Ga", 0.6667, 0.6667, 0.1453], ["Ga", 0.8333, 1.0, 0.1453], ["Ga", 0.6667, 0.1667, 0.1453], ["Ga", 0.8333, 0.5, 0.1453], ["Ga", 0.0, 0.8333, 0.1453], ["Ga", 1.0, 0.3333, 0.1453], ["N", 0.0, 0.5, 0.1572], ["N", 0.1667, 0.8333, 0.1572], ["N", 0.0, 0.0, 0.1572], ["N", 0.1667, 0.3333, 0.1572], ["N", 0.3333, 0.6667, 0.1572], ["N", 0.3333, 0.1667, 0.1572], ["N", 0.5, 0.5, 0.1572], ["N", 0.6667, 0.8333, 0.1572], ["N", 0.5, 0.0, 0.1572], ["N", 0.6667, 0.3333, 0.1572], ["N", 0.8333, 0.6667, 0.1572], ["N", 0.8333, 0.1667, 0.1572], ["Ga", 0.0, 0.5, 0.1937], ["Ga", 0.1667, 0.8333, 0.1937], ["Ga", 0.0, 0.0, 0.1937], ["Ga", 0.1667, 0.3333, 0.1937], ["Ga", 0.3333, 0.6667, 0.1937], ["Ga", 0.3333, 0.1667, 0.1937], ["Ga", 0.5, 0.5, 0.1937], ["Ga", 0.6667, 0.8333, 0.1937], ["Ga", 0.5, 0.0, 0.1937], ["Ga", 0.6667, 0.3333, 0.1937], ["Ga", 0.8333, 0.6667, 0.1937], ["Ga", 0.8333, 0.1667, 0.1937], ["N", 0.1667, 0.6667, 0.2056], ["N", 0.3333, 1.0, 0.2056], ["N", 0.1667, 0.1667, 0.2056], ["N", 0.3333, 0.5, 0.2056], ["N", 0.5, 0.8333, 0.2056], ["N", 0.5, 0.3333, 0.2056], ["N", 0.6667, 0.6667, 0.2056], ["N", 0.8333, 1.0, 0.2056], ["N", 0.6667, 0.1667, 0.2056], ["N", 0.8333, 0.5, 0.2056], ["N", 0.0, 0.8333, 0.2056], ["N", 1.0, 0.3333, 0.2056], ["H", 0.3333, 1.0, 0.2246], ["H", 0.1667, 0.1667, 0.2246], ["H", 0.3333, 0.5, 0.2246], ["H", 0.5, 0.8333, 0.2246], ["H", 0.6667, 0.6667, 0.2246], ["H", 0.6667, 0.1667, 0.2246], ["H", 0.8333, 0.5, 0.2246], ["H", 0.0, 0.8333, 0.2246], ["H", 1.0, 0.3333, 0.2246], ["O", 0.6249, 0.1544, 0.7429], ["Sr", 0.7354, 0.1266, 0.7815], ["Sr", 0.4471, 0.7436, 0.8771], ["Sr", 0.4369, 0.491, 0.7064], ["O", 0.137, 0.3297, 0.9635], ["O", 0.2164, 0.7075, 0.7105], ["O", 0.8239, 0.4565, 0.9124], ["O", 0.1792, 0.4039, 0.7905], ["Sr", 0.6335, 0.4576, 0.5849], ["Sr", 0.0269, 0.3716, 0.8266], ["Sr", 0.8364, 0.8668, 0.7493], ["O", 0.5452, 0.3768, 0.7271], ["Sr", 0.686, 0.396, 0.8236], ["O", 0.3843, 0.2472, 0.6741], ["Sr", 0.6588, 0.7968, 0.5675], ["Sr", 0.1066, 0.8017, 0.8435], ["O", 0.035, 0.5287, 0.9651], ["O", 0.1304, 0.3215, 0.5621], ["Sr", 0.7788, 0.6462, 0.7066], ["O", 0.7593, 0.6384, 0.8441], ["Sr", 0.2825, 0.5721, 0.9502], ["O", 0.547, 0.9765, 0.5566], ["Sr", 0.5545, 0.2096, 0.6989], ["O", 0.3632, 0.923, 0.8477], ["O", 0.2238, 0.8441, 0.9647], ["O", 0.436, 0.3979, 0.5569], ["Sr", 0.3358, 0.507, 0.5866], ["O", 0.7854, 0.22, 0.6925], ["O", 0.2804, 0.7716, 0.7695], ["O", 0.1373, 0.1546, 0.6274], ["O", 0.665, 0.9732, 0.8641], ["O", 0.946, 0.9027, 0.9114], ["O", 0.2785, 0.6332, 0.9095], ["Sr", 0.5918, 0.1403, 0.589], ["O", 0.5944, 0.6594, 0.6021], ["Sr", 0.0556, 0.458, 0.7002], ["O", 0.2747, 0.0618, 0.9093], ["Sr", 0.1831, 0.1172, 0.7071], ["Sr", 0.9719, 0.7361, 0.5793], ["O", 0.4629, 0.3845, 0.8448], ["Sr", 0.6145, 0.4497, 0.9444], ["O", 0.708, 0.3224, 0.5582], ["Sr", 0.0526, 0.1952, 0.7638], ["O", 0.9431, 0.973, 0.5616], ["Sr", 0.2043, 0.3597, 0.6544], ["O", 0.2997, 0.6725, 0.6126], ["Ga", 0.7964, 0.2059, 0.7265], ["O", 0.8897, 0.6687, 0.7471], ["Ga", 0.3046, 0.8644, 0.6892], ["O", 0.9612, 0.2965, 0.8691], ["O", 0.7686, 0.8786, 0.6499], ["O", 0.7021, 0.4803, 0.6704], ["Ga", 0.5685, 0.5704, 0.8529], ["O", 0.8661, 0.0068, 0.7899], ["O", 0.0642, 0.7525, 0.8882], ["Ga", 0.558, 0.0245, 0.8435], ["Ga", 0.1071, 0.9352, 0.8942], ["Sr", 0.9396, 0.3796, 0.5827], ["O", 0.9455, 0.8991, 0.702], ["Sr", 0.0759, 0.5307, 0.7714], ["Sr", 0.1443, 0.1466, 0.9406], ["Sr", 0.8733, 0.3092, 0.9463], ["O", 0.6022, 0.2026, 0.8528], ["O", 0.049, 0.4567, 0.6555], ["O", 0.8097, 0.6498, 0.963], ["O", 0.5798, 0.6275, 0.8856], ["O", 0.966, 0.9914, 0.9666], ["Sr", 0.7715, 0.9032, 0.941], ["Sr", 0.809, 0.6524, 0.889], ["Sr", 0.1069, 0.6682, 0.6345], ["O", 0.1757, 0.9066, 0.5546], ["O", 0.8232, 0.1135, 0.9193], ["Sr", 0.7373, 0.9522, 0.6917], ["O", 0.143, 0.6093, 0.8396], ["Sr", 0.7341, 0.8708, 0.8246], ["O", 0.4997, 0.6602, 0.8317], ["Sr", 0.4055, 0.0385, 0.9441], ["O", 0.8308, 0.069, 0.7368], ["Sr", 0.3277, 0.0945, 0.6365], ["O", 0.622, 0.9493, 0.9749], ["O", 0.3363, 0.0022, 0.7142], ["O", 0.1661, 0.0746, 0.7511], ["O", 0.9767, 0.8309, 0.6192], ["O", 0.6588, 0.2828, 0.9654], ["O", 0.4047, 0.6746, 0.5549], ["Sr", 0.4007, 0.4387, 0.8042], ["Sr", 0.4179, 0.1726, 0.756], ["Sr", 0.7344, 0.4301, 0.7579], ["O", 0.7642, 0.6502, 0.5558], ["Sr", 0.4504, 0.8354, 0.7325], ["O", 0.4867, 0.5481, 0.9647], ["Sr", 0.8051, 0.3387, 0.6451], ["O", 0.1021, 0.0091, 0.8632], ["O", 0.481, 0.8873, 0.6826], ["Sr", 0.3549, 0.7568, 0.8118], ["Sr", 0.1939, 0.1072, 0.5796], ["O", 0.19, 0.3416, 0.7006], ["O", 0.616, 0.7362, 0.722], ["Sr", 0.8942, 0.0286, 0.6133], ["O", 0.5446, 0.3254, 0.6259], ["Ga", 0.5228, 0.3958, 0.6561], ["Sr", 0.0785, 0.5384, 0.8846], ["Sr", 0.1361, 0.8326, 0.7409], ["Sr", 0.7507, 0.6552, 0.6333], ["O", 0.3508, 0.0301, 0.5968], ["Sr", 0.0164, 0.7001, 0.94], ["O", 0.5386, 0.3481, 0.7881], ["O", 0.2046, 0.8767, 0.663], ["Sr", 0.912, 0.0663, 0.8808], ["O", 0.3451, 0.1865, 0.9638], ["O", 0.4645, 0.5283, 0.6579], ["O", 0.9294, 0.3708, 0.7409], ["O", 0.5855, 0.9714, 0.8124], ["O", 0.8736, 0.5213, 0.6097], ["O", 0.8585, 0.3739, 0.7976], ["Sr", 0.5003, 0.75, 0.6419], ["Sr", 0.3126, 0.8155, 0.5765], ["Sr", 0.3651, 0.1563, 0.8633], ["Sr", 0.0177, 0.9367, 0.6583], ["Sr", 0.7468, 0.2301, 0.8879], ["O", 0.7964, 0.1782, 0.6108], ["O", 0.0459, 0.5823, 0.5572]]}, "definitions": "The barrier for holes is the channel's valence edge less the insulator's, and that for electrons is the insulator's conduction edge less the channel's. By our own rule, the glass's valence edge passes over one filled level for every 20 anions, which in oxides usually puts it 0.2 to 0.7 eV under the highest, and with nitrogen can put it further. Its conduction edge passes over up to as many empty levels that are spread over fewer than ten atoms.", "run_times": ["r²SCAN and HSE06 on the channel's crystal (4 atoms): 11 s on 16 vCPUs (Intel Xeon).", "melt, quench and vibrations of the glass with PET-MAD, 6 runs (113 atoms): 2,013 to 2,637 s each on 4 vCPUs (AMD EPYC).", "r²SCAN relaxation of the glass in the DFT code, 6 runs (113 atoms): 392 to 1,132 s each on 16 vCPUs (Intel Xeon).", "levels of the glass in the DFT code, once with HSE06 and twice with dielectric-dependent PBE0, 6 runs (113 atoms): 566 to 2,384 s each on 16 vCPUs (Intel Xeon).", "melt and quench of the insulator on the channel with PET-MAD, 10 runs (290 atoms): 1,496 to 3,274 s each on 16 vCPUs (AMD EPYC).", "r²SCAN relaxation of the stack in the DFT code, 10 runs (380 atoms): 614 to 1,552 s each on 16 vCPUs (Intel Xeon)."]}